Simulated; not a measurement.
{"formula": "YAgTe2", "space_group": "P-42_1m", "property": "Raman spectrum", "method": {"name": "harmonic modes at Γ, from force constants by displacements in r²SCAN+rVV10, and Born charges and Raman tensors by perturbation theory in r²SCAN, with Placzek's formula for a powder's areas at 532 nm and 300 K, off resonance", "program": "The DFT code, with our own scripts for the modes, their symmetries and their areas", "known_error": "In our tests on 40 insulators, half of 110 measured Raman lines were met within 1.4%, and nine in ten within 7%; the line of largest area was the one that is measured strongest in 8 of 10 crystals (whose spectra we took from memory), and no efficiency was set against a measured one."}, "notes": ["Strongest means of largest area. Widths aren't calculated, and a narrow line may stand taller.", "Only a few kinds of bond are examined in naming a mode's motion, so it may also stretch others.", "The values leave out spin–orbit coupling.", "The remaining notes are on the crystal's structure and ground state.", "r²SCAN+rVV10 puts Cu's and Ag's filled d levels too high, so such a compound's gap is typically 0.6 to 1.1 eV too narrow, and can close."], "caution": "Some of these results are doubtful; see the notes after them.", "structure": {"cell": {"a": 7.114, "c": 4.633}, "sites": [["Ag", "2a", 0, 0, 0], ["Y", "2c", 0, 0.5, 0.2001], ["Te", "4e", 0.2026, 0.7026, 0.7129]], "relaxed_in": "r²SCAN+rVV10", "starting_structure": "a calculated one from the Materials Project"}, "values": {"lines_allowed_by_symmetry": 14, "strongest_line_cm-1": 149, "strongest_line_percent_of_area": 44, "strongest_line_efficiency_1e-9_per_cm_per_sr": 2300, "total_efficiency_1e-9_per_cm_per_sr": 5100, "lines": [{"frequency_cm-1": 40, "symmetry": "B1", "area_percent_of_strongest": null, "kinetic_energy_and_motion": "Ag 68%, Te 32%"}, {"frequency_cm-1": 43, "symmetry": "E", "area_percent_of_strongest": null, "kinetic_energy_and_motion": "Ag 42%, Te 35%, Y 24%"}, {"frequency_cm-1": 64, "symmetry": "A1", "area_percent_of_strongest": 1, "kinetic_energy_and_motion": "Te 57%, Y 43%"}, {"frequency_cm-1": 68, "symmetry": "E", "area_percent_of_strongest": "<1", "kinetic_energy_and_motion": "Ag 78%, Te 20%"}, {"frequency_cm-1": 77, "symmetry": "B2", "area_percent_of_strongest": 15, "kinetic_energy_and_motion": "Ag 75%; stretches Ag–Te"}, {"frequency_cm-1": 80, "symmetry": "B1", "area_percent_of_strongest": "<1", "kinetic_energy_and_motion": "Te 68%, Ag 32%; stretches Ag–Te"}, {"frequency_cm-1": 110, "symmetry": "E", "area_percent_of_strongest": 37, "kinetic_energy_and_motion": "Te 69%, Ag 24%; stretches Ag–Te"}, {"frequency_cm-1": 113, "symmetry": "E", "area_percent_of_strongest": 35, "kinetic_energy_and_motion": "Te 64%, Ag 28%; stretches Ag–Te"}, {"frequency_cm-1": 131, "symmetry": "A1", "area_percent_of_strongest": 20, "kinetic_energy_and_motion": "Te 100%; stretches Y–Te"}, {"frequency_cm-1": 139, "symmetry": "B2", "area_percent_of_strongest": "<1", "kinetic_energy_and_motion": "Y 56%, Te 44%; stretches Y–Te"}, {"frequency_cm-1": 149, "symmetry": "A1", "area_percent_of_strongest": 100, "kinetic_energy_and_motion": "Y 57%, Te 43%; stretches Y–Te"}, {"frequency_cm-1": 154, "symmetry": "B2", "area_percent_of_strongest": 2, "kinetic_energy_and_motion": "Te 85%; stretches Y–Te"}, {"frequency_cm-1": 155, "symmetry": "E", "area_percent_of_strongest": 14, "kinetic_energy_and_motion": "Y 75%, Te 22%; stretches Y–Te"}, {"frequency_cm-1": 165, "symmetry": "E", "area_percent_of_strongest": 1, "kinetic_energy_and_motion": "Y 65%, Te 34%; stretches Y–Te"}], "optical_modes_by_where_symmetry_allows_them": {"Raman": "3A1 + 2B1", "Raman and infrared": "3B2 + 6E", "neither Raman nor infrared": "A2"}, "mean_electronic_permittivity": 9.74}, "ground_state": {"method": "r²SCAN+rVV10", "program": "dft", "energy_above_hull_meV_per_atom": 2, "magnetic_order": "none"}, "notes_on_the_results": {"notes": ["Its lines under 50 cm⁻¹ aren't counted among the strongest, in the shares or in the efficiencies. They lie close to the laser's own line, and their areas go nearly as the inverse square of an unsure frequency. As calculated, and in percent of the strongest line above 50 cm⁻¹, those areas are 2 at 40 and 176 at 43 cm⁻¹.", "In the vibration at 149 cm⁻¹, with the largest move of an atom taken as 0.1 Å, the first-order changes of length include +0.02 Å for Ag–Te (2.88 Å long) and −0.10 to +0.12 Å for Y–Te (3.02 to 3.13 Å long, and changing most at 3.04).", "With a least direct gap of only 1.10 eV in r²SCAN+rVV10, the Raman strengths are rough, and in our test a gap of 1.2 eV gave ZnO the wrong strongest line. They grow fast as a gap narrows, so any error in the gap shows in them, and a laser of 2.33 eV that is near the real gap, or above it, gives other strengths, by resonance.", "Polar modes are given at their transverse frequencies, with only the Raman area that is scattered within about 15 cm⁻¹ of those. Their longitudinal and oblique waves scatter at other frequencies, up to 197 cm⁻¹, and are left out of the lines, the total and the shares.", "A separate calculation of its harmonic spectrum, by frozen waves, found no imaginary mode at its own wavevectors.", "The remaining notes are on the crystal's structure and ground state.", "Only estimates put some other structures of this formula higher, so one may still be lower. They rest on stored DFT results in the DFT code's r²SCAN, shifted by a fit to the scale of the DFT code's r²SCAN+rVV10. Only the shift depends on structures that a learned potential relaxed."]}, "run_times": {"this_property": ["r²SCAN+rVV10 finite-difference Γ-point phonons with their ground state (8 atoms, 90 k-points): 28 s on 16 vCPUs (AMD EPYC).", "r²SCAN DFPT permittivity and Born charges with their ground state (8 atoms, 90 k-points, further k-points of its own for the field's response): 39 s on 16 vCPUs (AMD EPYC).", "r²SCAN DFPT Raman tensors and χ⁽²⁾ with their ground state (8 atoms, 80 k-points, 539-point k-mesh for the density and further k-points of its own for the field's response): 16 min on 16 vCPUs (AMD EPYC).", "Together these used 4.5 vCPU-hours."]}}